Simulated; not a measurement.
{"formula": "Zn3AsIBr2", "space_group": "Pm", "property": "orbital make-up of the electronic states", "method": {"name": "r²SCAN+rVV10, with Löwdin's projections of the states", "program": "our DFT code", "known_error": "In our tests on 61 crystals, our DFT code and VASP agreed within 0.05 eV on a centre and 1 point on a share nine times in ten, but another choice of orbitals often changes a share by 10 to 60% of itself, and typically moves a centre by 0.1 eV, or by 0.3 for an early metal's d and 0.7 for a metal's p."}, "notes": ["Our DFT code projects the states on free atoms' orbitals, made orthogonal by Löwdin's method, and our own script averages over energy, so counts and shares are approximate.", "A shell's centre is the mean energy of the middle 80% of its filled states, over all its element's atoms, and its marks are the means around their 10% and 90% points. Its count includes its share of the bonds, so a formally empty shell has one too.", "In our tests against measurement (in arXiv:1505.05245 and arXiv:2007.11150), r²SCAN put the d states of Zn and Cd 1.6 to 3.2 eV too high.", "Energies are from the valence-band top, and states are counted down to −17 eV. A shell may have gaps between its marks, so its centre is a mean and needn't be a level. Weight in a distant band can pull a mark far out, and the centre too.", "The shares of the highest filled and the lowest empty state are means over any states that are degenerate with them. Those within 0.3 eV can differ, since a flatter band nearby can outweigh that state.", "These states are calculated without spin–orbit coupling, which would split Br 4p and I 5p.", "The remaining notes are on the crystal's structure and ground state.", "The gap in r²SCAN+rVV10 is typically 20 to 30% too narrow, by our tests."], "caution": "Some of these results are doubtful; see the notes after them.", "values": {"filled_shells": {"Zn 3d": {"electrons_per_atom": 10.0, "centre_eV": -6.82, "lower_mark_eV": -7.1, "upper_mark_eV": -6.3}, "As 4s": {"electrons_per_atom": 1.8, "centre_eV": -10.46, "lower_mark_eV": -11.0, "upper_mark_eV": -6.0}, "As 4p": {"electrons_per_atom": 4.6, "centre_eV": -1.96, "lower_mark_eV": -5.5, "upper_mark_eV": -0.6}, "I 5p": {"electrons_per_atom": 5.5, "centre_eV": -2.91, "lower_mark_eV": -5.3, "upper_mark_eV": -1.5}, "Br 4p": {"electrons_per_atom": 5.6, "centre_eV": -3.41, "lower_mark_eV": -5.6, "upper_mark_eV": -1.9}}, "shares_within_0.3_eV_of_the_valence_band_top_percent": {"As 4p": 78, "I 5p": 8, "Zn 3d": 5, "Br 4p": 3, "the rest": 6}, "shares_within_0.3_eV_of_the_conduction_band_bottom_percent": {"Br 4p": 10, "As 4s": 10, "As 4p": 5, "I 5p": 2, "the rest": 72}, "shares_of_the_highest_filled_state_percent": {"As 4p": 81, "I 5p": 7, "Zn 3d": 5, "Br 4p": 3, "the rest": 4}, "shares_of_the_lowest_empty_state_percent": {"As 4s": 12, "Br 4p": 8, "As 4p": 3, "I 5p": 2, "the rest": 75}}, "structure": {"cell": {"a": 6.635, "b": 4.129, "c": 7.236, "beta": 90.05}, "sites": [["Zn", "1a", 0, 0, 0], ["Zn", "1a", 0.4872, 0, 0.7344], ["Zn", "1b", 0.0276, 0.5, 0.5764], ["As", "1a", 0.134, 0, 0.6991], ["I", "1b", 0.1361, 0.5, 0.2074], ["Br", "1a", 0.6354, 0, 0.0416], ["Br", "1b", 0.6375, 0.5, 0.5654]], "relaxed_in": "r²SCAN+rVV10", "starting_structure": "a calculated one, made by putting other elements into a structure from the Materials Project or the Crystallography Open Database and relaxing it with the learned potential PET-OMat"}, "ground_state": {"method": "r²SCAN+rVV10", "program": "our DFT code", "energy_above_hull_meV_per_atom": 2, "magnetic_order": "none"}, "notes_on_the_results": {"notes": ["The rest of the states lies in shells that aren't named, such as most elements' outer s, or in no orbital, as between the atoms. At the conduction-band bottom it is so large that the named shells are a poor description. Most metals' empty p shells aren't projected on, so their neighbours' counts and shares take in part of that weight."]}, "run_times": {"this_property": ["Our DFT code, r²SCAN+rVV10 single point with density of states (7 atoms, 96 k-points, 1,008-point k-mesh for the density of states): 50 s on 16 vCPUs (Intel Xeon)."]}}